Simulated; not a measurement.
{"capacitor": "A film of polar (Pca2₁) Hf₀.₅Zr₀.₅O₂ (001), 8 cation planes thick, at the polar bulk's lattice, between Ti-ended TiN(111) electrodes, with 1/2 F added for each outermost cation at the top face", "model": "It's a periodic stack at 0 K, which starts as one domain with abrupt, coherent interfaces, though the search may move their outermost anions. One slab of the electrode joins the film's top to the next image's bottom, which shorts the capacitor. The cell's area is 79.2 Å², each plane has 6 of the film's cations, and the electrodes are strained onto it. The alloy is one ordered arrangement, with the same composition in every layer, so its gap can differ from a random alloy's. Unless a change is named, the film starts stoichiometric, with each face ending in half of a plane of O, one for each outermost cation. Polarisation is counted from the cubic fluorite's, with every O kept between its two planes of cations.", "method": "Plane-wave PAW DFT in VASP 6.6.1 at 520 eV, with 2 irreducible k-points, Gaussian smearing of 0.15 eV and no spin. For each face the learned potential PET-MAD proposed structures, from a basin-hopping search of the registry and the outermost atoms' places, at one orientation of the electrode. Where it found several low ones, they were ranked by three DFT steps each, in a film of 6 cation planes whose middle was held as in the bulk. The whole stack's atoms and its third cell vector were then relaxed in r²SCAN+rVV10, with PET-MAD proposing the steps. Every other method is a single point on that structure. A barrier is the distance from the Fermi level to the film's band edge, extrapolated to its outermost cations along the straight line of the electrostatic potential at its middle's atoms, whose slope is the field. In a polar (001) fluorite that line is fitted with a tail from each face, which falls to 31% a plane, so its field is the one that the middle would have without the faces' distortions. r²SCAN+rVV10's edges are those of a crystal that repeats the film's middle, on a Γ-centred mesh and without spin–orbit coupling. Each other method's edges are those, moved by its difference from r²SCAN+rVV10 in the bulk. r²SCAN+rVV10, PBEsol, LDA and RPBE, whose gaps are too small, are each self-consistent in the whole stack, as is TASK, whose gap is wider. The values with HSE06's edges keep r²SCAN+rVV10's potential and Fermi level in the stack. The polarisation is the Berry phase of the crystal that repeats the middle, and the displacement field adds the electrons' response to the film's field, by PBEsol's optical permittivity. A layer's offset is null where it lacks a fifth or more of the bulk's anions. A contact is a pair within 1.2 times the sum of its covalent radii, and isn't a bond where anions lie between two metals.", "known_errors": "These ideal interfaces miss our marks against measured ones, which are rough, oxidised and full of defects. Our 52 barriers with HSE06's edges are a mean of 0.6 eV (28%) off, counting three that we couldn't calculate as wholly wrong, and their changes between electrodes 0.47 eV (94%), with 71% of signs right. In GaN the Fermi level always came out too near the valence band, by up to 1.2 eV. In our own tests, HSE06 in the whole stack differed from its edges alone by a mean of 0.15 eV, and by up to 0.7 (25%). An electrode twice as thick moved two stacks' barriers by up to 0.07 eV (3%), and Quantum ESPRESSO matched VASP's PBEsol barriers to a mean of 0.01 eV (under 1%). The barriers' changes on switching also miss our mark. Eight are a mean of 0.7 eV (130%) from measured ones, which is worse than guessing no change. SrRuO₃'s screening length on BaTiO₃ is 2.1 and 3.4 times two measured ones. An electrode twice as thick moved two stacks' changes by 0.05 eV (14 and 10%). The four built-in voltages that we checked against measurements were a mean of 1.3 V (about 190%) off, and two had the wrong sign. These energies have no measured values to be checked against. Faces of nearly the same energy can have very different barriers, and the search can miss a lower one. Between HfO₂, Hf₀.₅Zr₀.₅O₂ and ZrO₂ on one electrode, beyond the usual shift between those films, 30% of the barriers differed by over 0.25 eV (14% of their mean), and the worst by 2.5 eV, which can reverse the change on switching. So such a difference may come from the face that was found, and not from the film or electrode.", "numerical_checks": {"polarised_upwards": "The relaxation took 8 DFT points, and left a largest force of 0.018 eV/Å. With the faces' tails fitted, r²SCAN+rVV10's voltage across the film, as the top's barrier less the bottom's, is -0.14 V, where a plain line gives -0.20. A single point with spin ended with moments of up to 0.27 µB, on Ti, and an energy 0.055 eV a cell lower. A finer k-mesh moves PBEsol's barriers by up to 0.004 eV (0.1% of its gap), and the voltage across the film from -0.074 to -0.076 V (by 3%). Spin moves r²SCAN+rVV10's barriers by up to 0.062 eV (1.3% of its gap), and the voltage across the film from -0.139 to -0.075 V (by 46%).", "polarised_downwards": "The relaxation took 11 DFT points, and left a largest force of 0.030 eV/Å. With the faces' tails fitted, r²SCAN+rVV10's voltage across the film, as the top's barrier less the bottom's, is 0.26 V, where a plain line gives 0.02. A single point with spin ended with moments of up to 0.26 µB, on Ti, and an energy 0.057 eV a cell lower. A finer k-mesh moves PBEsol's barriers by up to 0.007 eV (0.2% of its gap), and the voltage across the film from 0.245 to 0.232 V (by 6%). Spin moves r²SCAN+rVV10's barriers by up to 0.010 eV (0.2% of its gap), and the voltage across the film from 0.261 to 0.278 V (by 6%)."}, "doubts": ["Some of these results are doubtful; see the notes after them."], "the_film's_bulk": {"lattice": "stress-free", "atoms_in_its_cell": 12, "that_cell's_r²SCAN+rVV10_edges_A": [5.245, 5.035, 5.057], "angles_deg": [90.0, 90.0, 90.0], "gaps_eV": {"r²SCAN+rVV10": 4.59, "PBEsol": 4.03, "LDA": 3.97, "RPBE": 4.14, "TASK": 5.33, "HSE06": 5.75}, "the_polar_phase's_r²SCAN+rVV10_polarisation_across_the_film_uC_per_cm2": 54.7, "its_PBEsol_optical_permittivity": 5.22}, "the_electrodes": {"crystal": "rock-salt TiN", "face": "Ti-ended TiN(111)", "r²SCAN+rVV10_bulk_a_b_c_A": [4.222, 4.222, 4.222], "principal_strains_to_fit_the_film_percent": [1.4, 1.2], "atomic_planes": 7, "atoms_in_its_first_plane": {"Ti": 10}}, "on_switching": {"about": "Each polarity has its own lowest interfaces, so these include any change in their bonding or registry, which a real electrode may not follow. The effective screening length is ε₀ times the barrier's change over the displacement field's, and is negative where that bonding outweighs the imperfect screening.", "the_bottom_electrode": {"electron_barrier_with_the_polarisation_pointing_away_less_towards_it_eV": {"r²SCAN+rVV10": 0.54, "PBEsol": 0.44, "LDA": 0.43, "RPBE": 0.48, "TASK": 0.69, "the_methods_agree_in_sign": "yes", "PBEsol_on_a_finer_k-mesh": 0.43, "r²SCAN+rVV10_with_spin": 0.48}, "r²SCAN+rVV10_effective_screening_length_A": 0.046}, "the_top_electrode": {"electron_barrier_with_the_polarisation_pointing_away_less_towards_it_eV": {"r²SCAN+rVV10": -0.14, "PBEsol": -0.12, "LDA": -0.1, "RPBE": -0.12, "TASK": -0.18, "the_methods_agree_in_sign": "yes", "PBEsol_on_a_finer_k-mesh": -0.12, "r²SCAN+rVV10_with_spin": -0.13}, "r²SCAN+rVV10_effective_screening_length_A": -0.012}, "built-in_voltage_as_the_top's_electron_barrier_less_the_bottom's_interpolated_to_no_displacement_field_V": {"r²SCAN+rVV10": 0.06, "PBEsol": 0.09, "LDA": 0.08, "RPBE": 0.08, "TASK": 0.09, "the_methods_agree_in_sign": "yes"}, "mean_of_the_two_electron_barriers_upwards_less_downwards_eV": {"r²SCAN+rVV10": 0.34, "PBEsol": 0.28, "LDA": 0.26, "RPBE": 0.3, "TASK": 0.43, "the_methods_agree_in_sign": "yes"}, "energy_polarised_upwards_less_downwards_J_per_m2": {"r²SCAN+rVV10": -0.14, "PBEsol": -0.11, "LDA": -0.08, "RPBE": -0.16, "the_methods_agree_in_sign": "yes", "PBEsol_on_a_finer_k-mesh": -0.12, "r²SCAN+rVV10_with_spin": -0.14}, "r²SCAN+rVV10_voltage_on_the_top_electrode_that_would_make_both_equally_stable_to_first_order_V": 0.13}, "what_the_change_does": {"about": "These are against the same capacitor with no change. The changed face was searched afresh, so they include any change in its reconstruction or registry, which can outweigh a small change's own effect. The F comes from F₂ at 0 K, with no zero-point energy or correction of the molecule's binding.", "without_the_change": "It stays polar, with 90% of the bulk's polarisation across its middle, though at a face it became distorted.", "polarised_upwards": {"outcome": "It stays polar, with 97% of the bulk's polarisation across its middle.", "shift_of_the_top's_electron_barrier_eV": {"r²SCAN+rVV10": 0.4, "PBEsol": 0.36, "LDA": 0.35, "RPBE": 0.38, "TASK": 0.49, "the_methods_agree_in_sign": "yes"}, "energy_of_the_change_eV_for_each_atom_added": {"r²SCAN+rVV10": -5.07, "PBEsol": -4.57, "LDA": -4.96, "RPBE": -4.21, "the_methods_agree_in_sign": "yes", "PBEsol_on_a_finer_k-mesh": -4.57, "r²SCAN+rVV10_with_spin": -5.06}}, "polarised_downwards": {"outcome": "It stays polar, with 97% of the bulk's polarisation across its middle.", "shift_of_the_top's_electron_barrier_eV": {"r²SCAN+rVV10": -0.28, "PBEsol": -0.22, "LDA": -0.21, "RPBE": -0.24, "TASK": -0.33, "the_methods_agree_in_sign": "yes"}, "energy_of_the_change_eV_for_each_atom_added": {"r²SCAN+rVV10": -4.84, "PBEsol": -4.39, "LDA": -4.83, "RPBE": -3.96, "the_methods_agree_in_sign": "yes", "PBEsol_on_a_finer_k-mesh": -4.38, "r²SCAN+rVV10_with_spin": -4.83}}}, "polarised_upwards": {"outcome": "It stays polar, with 97% of the bulk's polarisation across its middle.", "between_the_outermost_cation_planes_A": 17.56, "barriers_at_the_bottom_and_top_eV": {"HSE06's edges on r²SCAN+rVV10's line-up": {"for_electrons": [1.35, 1.21], "for_holes": [4.43, 4.57]}, "r²SCAN+rVV10": {"for_electrons": [0.93, 0.79], "for_holes": [3.69, 3.83]}, "PBEsol": {"for_electrons": [0.75, 0.68], "for_holes": [3.3, 3.37]}, "LDA": {"for_electrons": [0.74, 0.65], "for_holes": [3.26, 3.35]}, "RPBE": {"for_electrons": [0.8, 0.71], "for_holes": [3.36, 3.46]}, "TASK": {"for_electrons": [1.16, 0.99], "for_holes": [4.19, 4.36]}, "PBEsol_on_a_finer_k-mesh": {"for_electrons": [0.75, 0.67], "for_holes": [3.3, 3.38]}, "r²SCAN+rVV10_with_spin": {"for_electrons": [0.87, 0.79], "for_holes": [3.75, 3.83]}}, "upward_field_in_the_film_MV_per_cm": {"r²SCAN+rVV10": -0.8, "PBEsol": -0.4, "LDA": -0.5, "RPBE": -0.6, "TASK": -0.9}, "r²SCAN+rVV10_in_the_middle": {"upward_polarisation_of_its_structure_at_no_field_uC_per_cm2": 52.9, "upward_displacement_field_uC_per_cm2": 52.5, "strain_across_the_film_percent": 0.0}, "r²SCAN+rVV10_cation_planes_from_the_bottom": {"height_A": [0.0, 2.49, 5.02, 7.55, 10.08, 12.61, 15.15, 17.56], "cations'_offset_above_their_layer's_anions_A": [null, 0.27, 0.28, 0.28, 0.28, 0.28, 0.28, null], "that_offset_in_the_bulk_A": [0.29, 0.29, 0.29, 0.29, 0.29, 0.29, 0.29, 0.29], "states_at_the_Fermi_level_per_eV_and_cation": [0.22, 0.012, 0.0016, 0.00017, 0.00028, 0.0034, 0.032, 0.19], "cations'_mean_Bader_charge_e": [2.2, 2.67, 2.67, 2.67, 2.67, 2.67, 2.62, 2.06]}, "r²SCAN+rVV10_interfaces": {"bottom": {"outermost_cations_to_the_electrode's_first_plane_A": 2.78, "that_plane's_buckling_A": 0.17, "outermost_non-metals'_heights_beyond_those_cations_A": {"O": [1.39, 1.45, 1.5, 1.51, 1.65, 1.67]}, "contacts_from_the_film_to_the_electrode": [{"pair": "O–Ti", "per_nm2": 22.7, "shortest_and_mean_A": [2.08, 2.15]}, {"pair": "Zr–Ti", "per_nm2": 13.9, "shortest_and_mean_A": [2.91, 3.47]}, {"pair": "Hf–Ti", "per_nm2": 12.6, "shortest_and_mean_A": [2.93, 3.4]}], "Bader_charge_of_the_electrode's_nearer_half_e_per_nm2": 6.14, "outermost_non-metals'_mean_Bader_charges_e": {"O": -1.4}, "search": "PET-MAD relaxed 192 structures, and DFT tried 4. In J/m² over the chosen one they had 0.05, 0.00, 0.08, 0.08 in r²SCAN+rVV10, roughly, and -0.01, 0.00, 0.02, 0.09 on PET-MAD."}, "top": {"outermost_cations_to_the_electrode's_first_plane_A": 2.65, "that_plane's_buckling_A": 0.25, "outermost_non-metals'_heights_beyond_those_cations_A": {"F": [0.43, 0.63, 1.46], "O": [0.96, 1.29, 1.33, 1.38, 1.42, 1.47]}, "contacts_from_the_film_to_the_electrode": [{"pair": "O–Ti", "per_nm2": 21.5, "shortest_and_mean_A": [2.07, 2.17]}, {"pair": "F–Ti", "per_nm2": 6.3, "shortest_and_mean_A": [2.09, 2.26]}, {"pair": "Hf–Ti", "per_nm2": 12.6, "shortest_and_mean_A": [2.82, 3.27]}, {"pair": "Zr–Ti", "per_nm2": 13.9, "shortest_and_mean_A": [2.92, 3.37]}], "the_film_is_reconstructed_here": "Its atoms under the outermost cations lie up to 0.6 Å from the bulk's sites.", "Bader_charge_of_the_electrode's_nearer_half_e_per_nm2": 6.78, "outermost_non-metals'_mean_Bader_charges_e": {"F": -0.82, "O": -1.41}, "search": "PET-MAD relaxed 192 structures, and DFT tried 4. In J/m² over the chosen one they had 0.00, 0.13, 0.07, 0.17 in r²SCAN+rVV10, roughly, and 0.00, 0.06, 0.12, 0.13 on PET-MAD."}}, "r²SCAN+rVV10_structure": {"formula": "O96Hf24Zr24F3Ti40N30", "cell_A": [[5.245, 0.0, 0.0], [0.005, 15.105, 0.0], [-1.493, 6.673, 30.082]], "only_these_atoms_are_printed": "those from 0.7 Å inside the outermost cations' planes to 3.7 Å outside", "atoms_x_y_z_A": "Ti 3.40 12.03 -2.86; Ti 0.79 10.51 -2.84; Ti 0.71 13.55 -2.83; Ti 0.75 4.50 -2.79; Ti 3.40 2.91 -2.78; Ti 3.26 15.04 -2.77; Ti 0.66 1.46 -2.75; Ti 3.36 5.98 -2.73; Ti 3.31 9.01 -2.71; Ti 0.76 7.49 -2.70; O 1.69 12.06 -1.67; O 4.31 10.61 -1.65; O 1.44 14.99 -1.51; O 4.21 1.31 -1.50; O 4.12 13.56 -1.45; O 1.45 9.08 -1.39; Hf 5.10 14.98 -0.06; Zr 2.57 2.41 -0.04; Zr 2.53 7.49 -0.02; Hf 5.19 4.91 0.00; Hf 5.20 9.84 0.04; Zr 2.60 12.50 0.08; O 3.49 5.87 0.70; Zr 2.40 10.30 17.24; Hf 5.20 7.21 17.46; Hf 0.01 2.53 17.61; Hf 0.39 12.70 17.63; Zr 2.92 14.68 17.68; Zr 2.46 4.98 17.72; F 4.19 11.19 17.98; F 1.86 1.39 18.19; O 4.46 0.87 18.52; O 3.64 6.64 18.84; O 1.23 11.13 18.88; O 3.59 3.53 18.93; O 1.15 14.11 18.97; F 3.32 9.35 19.02; O 0.81 8.24 19.03; Ti 4.60 5.08 20.05; Ti 1.82 6.61 20.10; Ti 4.54 14.26 20.11; Ti 4.56 11.25 20.21; Ti 1.91 3.59 20.22; Ti 1.84 0.54 20.26; Ti 1.95 12.67 20.26; Ti 4.45 2.09 20.27; Ti 4.43 8.00 20.29; Ti 1.70 9.64 20.31"}}, "polarised_downwards": {"outcome": "It stays polar, with 97% of the bulk's polarisation across its middle.", "between_the_outermost_cation_planes_A": 17.46, "barriers_at_the_bottom_and_top_eV": {"HSE06's edges on r²SCAN+rVV10's line-up": {"for_electrons": [0.81, 1.07], "for_holes": [4.94, 4.68]}, "r²SCAN+rVV10": {"for_electrons": [0.39, 0.65], "for_holes": [4.2, 3.94]}, "PBEsol": {"for_electrons": [0.32, 0.56], "for_holes": [3.71, 3.46]}, "LDA": {"for_electrons": [0.31, 0.55], "for_holes": [3.66, 3.42]}, "RPBE": {"for_electrons": [0.32, 0.59], "for_holes": [3.81, 3.55]}, "TASK": {"for_electrons": [0.47, 0.82], "for_holes": [4.85, 4.51]}, "PBEsol_on_a_finer_k-mesh": {"for_electrons": [0.32, 0.55], "for_holes": [3.7, 3.47]}, "r²SCAN+rVV10_with_spin": {"for_electrons": [0.38, 0.66], "for_holes": [4.21, 3.93]}}, "upward_field_in_the_film_MV_per_cm": {"r²SCAN+rVV10": 1.5, "PBEsol": 1.4, "LDA": 1.4, "RPBE": 1.5, "TASK": 2.0}, "r²SCAN+rVV10_in_the_middle": {"upward_polarisation_of_its_structure_at_no_field_uC_per_cm2": -52.9, "upward_displacement_field_uC_per_cm2": -52.2, "strain_across_the_film_percent": 0.1}, "r²SCAN+rVV10_cation_planes_from_the_bottom": {"height_A": [0.0, 2.31, 4.81, 7.35, 9.88, 12.41, 14.94, 17.46], "cations'_offset_above_their_layer's_anions_A": [null, -0.19, -0.27, -0.28, -0.28, -0.28, -0.27, null], "that_offset_in_the_bulk_A": [-0.29, -0.29, -0.29, -0.29, -0.29, -0.29, -0.29, -0.29], "states_at_the_Fermi_level_per_eV_and_cation": [0.33, 0.075, 0.025, 0.0024, 0.00053, 0.0012, 0.0084, 0.074], "nearest_phase_of_each_pair_of_neighbouring_layers": ["polar downwards, but distorted", "polar downwards", "polar downwards", "polar downwards", "polar downwards", "polar downwards", "polar downwards"], "cations'_mean_Bader_charge_e": [1.95, 2.53, 2.63, 2.67, 2.67, 2.67, 2.67, 2.41]}, "r²SCAN+rVV10_interfaces": {"bottom": {"outermost_cations_to_the_electrode's_first_plane_A": 2.63, "that_plane's_buckling_A": 0.21, "outermost_non-metals'_heights_beyond_those_cations_A": {"O": [1.26, 1.26, 1.27, 1.28, 1.41, 1.53]}, "contacts_from_the_film_to_the_electrode": [{"pair": "O–Ti", "per_nm2": 22.7, "shortest_and_mean_A": [2.09, 2.19]}, {"pair": "Hf–Ti", "per_nm2": 12.6, "shortest_and_mean_A": [2.86, 3.26]}, {"pair": "Zr–Ti", "per_nm2": 13.9, "shortest_and_mean_A": [2.87, 3.37]}], "the_film_is_reconstructed_here": "Its atoms under the outermost cations lie up to 0.9 Å from the bulk's sites.", "Bader_charge_of_the_electrode's_nearer_half_e_per_nm2": 5.89, "outermost_non-metals'_mean_Bader_charges_e": {"O": -1.42}, "search": "PET-MAD relaxed 192 structures, and DFT tried 4. In J/m² over the chosen one they had 0.00, 0.08, 0.08, 0.11 in r²SCAN+rVV10, roughly, and 0.00, 0.01, 0.04, 0.08 on PET-MAD."}, "top": {"outermost_cations_to_the_electrode's_first_plane_A": 2.9, "that_plane's_buckling_A": 0.19, "outermost_non-metals'_heights_beyond_those_cations_A": {"F": [1.02, 1.24, 1.56], "O": [1.44, 1.53, 1.55, 1.63, 1.68, 1.74]}, "contacts_from_the_film_to_the_electrode": [{"pair": "O–Ti", "per_nm2": 22.7, "shortest_and_mean_A": [2.04, 2.18]}, {"pair": "F–Ti", "per_nm2": 6.3, "shortest_and_mean_A": [2.04, 2.17]}, {"pair": "Hf–Ti", "per_nm2": 11.4, "shortest_and_mean_A": [3.07, 3.42]}, {"pair": "Zr–Ti", "per_nm2": 10.1, "shortest_and_mean_A": [3.1, 3.38]}], "Bader_charge_of_the_electrode's_nearer_half_e_per_nm2": 7.53, "outermost_non-metals'_mean_Bader_charges_e": {"F": -0.82, "O": -1.39}, "search": "PET-MAD relaxed 192 structures, and DFT tried 4. In J/m² over the chosen one they had 0.00, 0.04, 0.00, 0.08 in r²SCAN+rVV10, roughly, and -0.03, -0.00, 0.00, 0.06 on PET-MAD."}}, "r²SCAN+rVV10_structure": {"formula": "O96Hf24Zr24F3Ti40N30", "cell_A": [[5.245, 0.0, 0.0], [0.005, 15.105, 0.0], [-1.717, -7.335, 30.065]], "only_these_atoms_are_printed": "those from 0.7 Å inside the outermost cations' planes to 3.7 Å outside", "atoms_x_y_z_A": "N 2.78 7.48 -3.68; N 0.12 9.00 -3.68; Ti 3.65 15.06 -2.73; Ti 0.99 1.45 -2.69; Ti 1.01 13.54 -2.67; Ti 3.56 2.97 -2.65; Ti 1.03 7.51 -2.64; Ti 3.67 5.93 -2.63; Ti 0.95 4.51 -2.58; Ti 3.52 12.01 -2.57; Ti 3.62 8.97 -2.57; Ti 0.98 10.52 -2.52; O 1.89 15.06 -1.53; O 4.45 1.46 -1.41; O 4.37 13.74 -1.28; O 1.79 3.06 -1.27; O 1.85 12.05 -1.26; O 4.44 4.30 -1.26; Zr 2.66 4.98 -0.12; Zr 2.67 10.08 -0.04; Hf 0.14 12.42 -0.03; Hf 0.13 2.73 -0.01; Hf 0.03 7.72 0.03; Zr 3.03 15.02 0.17; O 1.74 14.15 16.76; Zr 2.78 7.54 17.20; Hf 0.02 0.07 17.45; Hf 0.08 10.19 17.46; Hf 0.15 5.00 17.50; Zr 2.76 2.59 17.54; Zr 2.78 12.56 17.59; F 4.65 6.70 18.48; F 1.92 6.28 18.70; O 3.84 10.93 18.90; O 1.17 12.21 18.99; O 3.80 1.48 19.00; F 3.23 8.42 19.02; O 3.66 13.77 19.09; O 0.83 9.28 19.14; O 0.99 0.12 19.20; Ti 4.52 3.18 20.24; Ti 1.89 4.58 20.28; Ti 4.62 12.28 20.33; Ti 1.92 1.62 20.35; Ti 1.88 10.77 20.36; Ti 1.94 13.77 20.38; Ti 4.52 6.04 20.41; Ti 4.47 0.17 20.41; Ti 1.79 7.75 20.42; Ti 4.50 9.38 20.43"}}, "notes_on_the_results": {"doubts": ["With the film polarised upwards, spin moves r²SCAN+rVV10's barriers by up to 0.062 eV (1.3% of its gap), and the voltage across the film from -0.139 to -0.075 V (by 46%)."]}, "run_times": ["r²SCAN+rVV10 relaxation of the film's bulk crystal in VASP (12 atoms): 974 s on 32 vCPUs (AMD EPYC).", "r²SCAN+rVV10, PBEsol, LDA, RPBE, TASK band edges of the film's bulk crystal in VASP (12 atoms): 110 s on 32 vCPUs (AMD EPYC).", "HSE06 band edges of the film's bulk crystal in VASP (12 atoms): 2,856 s on 32 vCPUs (AMD EPYC).", "r²SCAN+rVV10 Berry phases and PBEsol optical permittivity of the film's bulk crystal in VASP (12 atoms): 1,084 s on 32 vCPUs (AMD EPYC).", "r²SCAN+rVV10 relaxation of an electrode's bulk crystal in VASP (8 atoms): 752 s on 16 vCPUs (AMD EPYC).", "r²SCAN+rVV10 relaxation and single points of a molecule in VASP (2 atoms): 257 s on 16 vCPUs (AMD EPYC).", "search for an interface's structure with the learned potential PET-MAD, 4 runs (142 to 145 atoms): 496 to 966 s each on 32 vCPUs (AMD EPYC, Intel Xeon).", "first relaxation of a capacitor with the learned potential PET-MAD, 18 runs (178 to 217 atoms): 18 to 47 s each on 8 vCPUs (AMD EPYC, Intel Xeon).", "r²SCAN+rVV10 relaxation of a capacitor in VASP, with steps from PET-MAD, 20 runs (178 to 217 atoms): 3,230 to 9,263 s each on 32 vCPUs (AMD EPYC, Intel Xeon).", "r²SCAN+rVV10 single point of a capacitor in VASP, with Bader charges by critic2, 3 runs (214 to 217 atoms): 2,504 to 2,863 s each on 32 vCPUs (AMD EPYC).", "PBEsol, LDA, RPBE single points of a capacitor in VASP, 3 runs (214 to 217 atoms): 2,857 to 6,510 s each on 32 vCPUs (AMD EPYC, Intel Xeon).", "PBEsol single point of a capacitor in VASP, 3 runs (214 to 217 atoms): 2,438 to 3,536 s each on 32 vCPUs (AMD EPYC, Intel Xeon).", "r²SCAN+rVV10 single point of a capacitor with spin in VASP, 3 runs (214 to 217 atoms): 5,381 to 6,678 s each on 32 vCPUs (AMD EPYC).", "TASK single point of a capacitor in VASP, 3 runs (214 to 217 atoms): 1,604 to 2,161 s each on 32 vCPUs (AMD EPYC, Intel Xeon).", "r²SCAN+rVV10 band edges and Berry phase of a crystal that repeats the film's middle in VASP, 3 runs (12 atoms): 80 to 95 s each on 32 vCPUs (AMD EPYC)."]}